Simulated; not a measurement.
{"formula": "Cr2GaC", "space_group": "P6_3/mmc", "property": "the elastic constants, and the bulk, shear and Young's moduli, in a hybrid", "method": {"name": "small strains in a hybrid, starting from the crystal as relaxed in HSEsol", "program": "dft", "run_in": "HSEsol", "as_run": ["There are no reliable elastic constants in HSEsol. The different strains' stresses disagree too much to give reliable elastic constants."], "in_general": "The crystal is strained slightly along each independent direction, in the hybrid that relaxed it and its own magnetic order. Each cell's atoms are relaxed on a coarse k-mesh, and r²SCAN's change of stress on a fine one corrects for that, except in a magnetic or correlated insulator, or where a strain nearly closes r²SCAN's gap. The moduli are Hill's means at 0 K. The DFT code relaxes the crystal and each strained cell's atoms, and gives the stresses. Our own scripts combine them and fit the constants.", "caveats": ["Those differ slightly, which adds to the error of any difference between the runs, and can by itself fail a check."]}, "caution": "Some of these results are doubtful; see the notes after them.", "values": {"bulk_modulus_in_GPa": null, "shear_modulus_in_GPa": null, "Young's_modulus_in_GPa": null}, "structure": {"cell": {"a": 2.945, "c": 12.547}, "sites": [["Cr", "4f", "1/3", "2/3", 0.5838], ["Ga", "2c", "1/3", "2/3", 0.25], ["C", "2a", 0, 0, 0]], "relaxed_in": "HSEsol", "starting_structure": "a calculated one from the Materials Project"}, "notes_on_the_results": {"notes": ["There are no reliable elastic constants in HSEsol. The different strains' stresses disagree too much to give reliable elastic constants.", "A linear fit to the stresses all the same gives, in GPa, C₁₁ = 501, C₁₂ = 274, C₁₃ = 98.6, C₃₃ = 247, C₄₄ = 109 (atoms relaxed under strains of about 2%, x along a and y in the plane of a and b). Hill's mean of those gives a bulk modulus of 220 GPa and a shear modulus of 115 GPa. These numbers may be far off, and don't count as results."]}, "run_times": {"this_calculation": ["r²SCAN relaxation in a fixed cell for the elastic constants, 5 runs (8 atoms, 3,174 k-points, spin-polarised): from 66 s (3 steps) to 6.6 min (4 steps) on 16 vCPUs, summing to 18 min.", "HSEsol relaxation in a fixed cell for the elastic constants, 5 runs (8 atoms, 162 k-points, spin-polarised): from 4.8 min to 12 min (both of those: 6 steps) on 16 vCPUs, summing to 39 min.", "r²SCAN single point for the elastic constants, 7 runs (8 atoms, spin-polarised): from 12 s (162 k-points) to 27 s (300 k-points) on 4 vCPUs (Intel Xeon), summing to 1.9 min.", "r²SCAN single point for the elastic constants, 2 runs (8 atoms, spin-polarised): 38 s (162 k-points) and 70 s (300 k-points) on 4 vCPUs.", "r²SCAN single point for the elastic constants, 5 runs (8 atoms, 3,174 k-points, spin-polarised): 31 s to 6.5 min each on 16 vCPUs, summing to 10 min.", "HSEsol single point for the elastic constants, 4 runs (8 atoms, 300 k-points, spin-polarised): 4.2 to 12 min each on 16 vCPUs, summing to 31 min.", "Together these used 26 vCPU-hours."]}}